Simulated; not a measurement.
{"formula": "Ca2NiZn2P3", "space_group": "P6_3/mmc", "property": "orbital make-up of the electronic states", "method": {"name": "r²SCAN, with Löwdin's projections of the states", "program": "our DFT code", "known_error": "In our tests on 61 crystals, our DFT code and VASP agreed within 0.05 eV on a centre and 1 point on a share nine times in ten, but another choice of orbitals often changes a share by 10 to 60% of itself, and typically moves a centre by 0.1 eV, or by 0.3 for an early metal's d and 0.7 for a metal's p."}, "notes": ["Our DFT code projects the states on free atoms' orbitals, made orthogonal by Löwdin's method, and our own script averages over energy, so counts and shares are approximate.", "A shell's centre is the mean energy of the middle 80% of its filled states, over all its element's atoms, and its marks are the means around their 10% and 90% points. Its count includes its share of the bonds, so a formally empty shell has one too.", "In our tests against measurement (in arXiv:1505.05245 and arXiv:2007.11150), r²SCAN put the d states of Zn and Cd 1.6 to 3.2 eV too high.", "Energies are from the Fermi level, and states are counted down to −12 eV, or −17 for Zn 3d and P 3p. A shell may have gaps between its marks, so its centre is a mean and needn't be a level. Weight in a distant band can pull a mark far out, and the centre too.", "Densities of states are of both spins, and are converged to about 5%, except beside narrow peaks and in dips. Those at the Fermi level are averaged over about 0.1 eV, so beside a steep edge they take in its tail.", "The rest of the states lies in shells that aren't named, such as most elements' outer s, or in no orbital, as between the atoms. Most metals' empty p shells aren't projected on, so their neighbours' counts and shares take in part of that weight.", "The empty d shell of Ca is projected on for the shares, and not for the counts.", "The d shell of Ca is wide enough to take in part of the neighbours' states, so its weight at the Fermi level can be too high."], "caution": "The crystal's structure or ground state is in some doubt; see the notes after the results.", "structure": {"cell": {"a": 3.939, "c": 21.951}, "sites": [["Ca", "4e", 0, 0, 0.157], ["Ni", "2c", "1/3", "2/3", 0.25], ["Zn", "4f", "1/3", "2/3", 0.5411], ["P", "2d", "1/3", "2/3", 0.75], ["P", "4f", "1/3", "2/3", 0.0741]], "relaxed_in": "r²SCAN", "starting_structure": "a calculated one, made by putting other elements into a structure from the Materials Project or the Crystallography Open Database and relaxing it with the learned potential PET-OMat"}, "values": {"filled_shells": {"Ni 3d": {"electrons_per_atom": 9.0, "centre_eV": -1.49, "lower_mark_eV": -3.3, "upper_mark_eV": -0.5}, "Zn 3d": {"electrons_per_atom": 10.0, "centre_eV": -7.28, "lower_mark_eV": -7.6, "upper_mark_eV": -6.8}, "P 3p": {"electrons_per_atom": 4.7, "centre_eV": -2.9, "lower_mark_eV": -5.5, "upper_mark_eV": -0.8}}, "states_at_the_fermi_level_per_eV_per_atom": 0.25, "mean_states_per_eV_per_atom_in_ranges_from_the_fermi_level": {"−1.5 to 0 eV": 0.75, "−0.3 to 0 eV": 0.43, "0 to 0.3 eV": 0.18, "0 to 1.5 eV": 0.096}, "shares_at_the_fermi_level_percent": {"Ni 3d": 55, "P 3p": 28, "Ca 3d": 10, "the rest": 7}, "states_at_the_fermi_level_per_eV_per_atom_of_its_element": {"Ca 3d": 0.1, "Ni 3d": 1.11, "Zn 3d": 0.001, "P 3p": 0.19}}, "ground_state": {"method": "r²SCAN", "program": "our DFT code", "energy_above_hull_meV_per_atom": 31, "magnetic_order": "ferromagnetic", "kind_of_order_is_decided_in_this_method": false}, "notes_on_the_results": {"notes": ["Within 1.5 eV of the Fermi level the density of states, per eV and atom and averaged over about 0.1 eV, is highest (1.33) at −1.25 eV. It stays above half of that from −2.03 to −0.78 eV, which reaches beyond those 1.5 eV. Within 1.5 eV of the Fermi level it is lowest (0.049) at +1.15 eV.", "The remaining notes are on the crystal's structure and ground state.", "The magnetic order is undecided, since the lowest states are too close to rank with confidence. DFT often gives a metal weak moments that the real one lacks, so this one's may not be real."]}, "run_times": {"this_property": ["Our DFT code, r²SCAN single point with density of states, 4 runs (16 atoms, 1,083-point k-mesh for the density of states, spin-polarised): from 44 s (300 k-points) to 79 s (768 k-points) on 16 vCPUs (AMD EPYC), summing to 4.1 min.", "Of these, the runs added for the analysis of the shells (methods run: r²SCAN) used 32 vCPU-minutes.", "Of these, the runs added for the analysis of the Fermi level (methods run: r²SCAN) used 33 vCPU-minutes.", "A calculation may also rest on runs that weren't added for it."]}}